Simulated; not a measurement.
{"conductor": "Au (fcc)", "boundary": "Σ43 (335)[1-10] symmetric tilt boundary", "disorientation_deg": 60.8, "series": ["The resistance of grain boundaries in Au (fcc): symmetric tilt about [1-10]", "The resistance of the Σ43 (335)[1-10] symmetric tilt boundary in cubic conductors"], "method": "Landauer transmission at zero bias between two semi-infinite perfect crystals, from plane-wave PAW DFT in our DFT code, in r²SCAN, PBEsol, LAK (the meta-GGA of Lebeda, Aschebrock and Kümmel) and PBEsol+SOC (with spin–orbit coupling), all on one structure. The junction's potential comes from a slab of 90 atoms, with about 15 Å or more of each crystal, k-points that span 38 Å or more, a Gaussian smearing of 0.1 eV and no search for lower electronic states. Each crystal's potential comes from a bulk run of its own. The plane waves fade out smoothly around 420 eV in r²SCAN, 330 eV in PBEsol, 570 eV in LAK and 330 eV in PBEsol+SOC. The conductance per area, G, is averaged over the electrons' energies at 300 K, with the atoms at rest, and is summed over 766 inequivalent k-points in r²SCAN, which the program refined. With G₁ and G₂ the perfect crystals' ballistic conductances, the specific resistance is 1/G − (1/G₁ + 1/G₂)/2, a formula that takes the arriving electrons' directions to be randomised. 1 fΩ m² is 10⁻¹⁵ Ω m². In r²SCAN, PBEsol, LAK and PBEsol+SOC we left out the program's second self-consistent run, at 300 K and on refined k-points.", "structure_found_by": "The clean boundary is flat, ordered and at 0 K. 7,131 trials on interatomic potentials, ranked by the learned potential PET-MAD, proposed its forms. r²SCAN relaxed the best in a periodic bicrystal, whose boundaries are about 14 Å apart, and this is the lowest that ended soundly, or the simplest that ties with it. It was then set between two perfect crystals at r²SCAN's lattice, which were held at the offset of that bicrystal's grains, and r²SCAN relaxed the 27 Å between them again, in a slab with about 7 Å or more of each.", "tests": "On 15 ordered grain boundaries in 11 conductors, 25 Å of each crystal in the slab changed the resistance by at most 0.5%. Relaxing a region about 10 Å thicker around each of those boundaries changed its resistance by at most 2%. As a second code, SIESTA with TBtrans repeated 200 of our smaller ordered boundaries in PBEsol, on the same structures and by the same formula. Of those, 95 had a guest, and 183 were drawn at random. It gave no result on 2 more. Our DFT code's whole resistance differed from SIESTA's by a median 1.3%, and by at most 20%.", "lab_check": "This method missed its lab check. As a share of what measured polycrystals show for each boundary crossed, which is itself uncertain by up to twofold, the median resistance of clean coincidence boundaries was about 90% in Al, 20% in Cu and 20% in Ni. Against less certain measurements it was about 50% in Au and 80% in Mo. Aluminium's coherent twin resisted 9 times as much as in its one measurement, in each of two programs. Earlier studies by this method missed too, as real boundaries in bulk metals resisted more than the calculated ones.", "doubts": ["Some of these results are doubtful; see the notes after them."], "results": {"r²SCAN": {"specific_resistance_fOhm_m2": 0.2, "conductance_per_fOhm_m2": 0.7323, "perfect_crystal's_ballistic_conductance_per_fOhm_m2": 0.858, "percent_of_channels_reflected": 14.6, "program's_estimate_of_the_k_sum's_error_in_the_conductance_percent": 0.4}, "PBEsol": {"specific_resistance_fOhm_m2": 0.216, "conductance_per_fOhm_m2": 0.7229, "perfect_crystal's_ballistic_conductance_per_fOhm_m2": 0.857, "percent_of_channels_reflected": 15.6, "program's_estimate_of_the_k_sum's_error_in_the_conductance_percent": 0.5}, "LAK": {"specific_resistance_fOhm_m2": 0.184, "conductance_per_fOhm_m2": 0.7423, "perfect_crystal's_ballistic_conductance_per_fOhm_m2": 0.859, "percent_of_channels_reflected": 13.6, "program's_estimate_of_the_k_sum's_error_in_the_conductance_percent": 0.5}, "PBEsol+SOC": {"specific_resistance_fOhm_m2": 0.243, "conductance_per_fOhm_m2": 0.7091, "perfect_crystal's_ballistic_conductance_per_fOhm_m2": 0.856, "percent_of_channels_reflected": 17.2, "program's_estimate_of_the_k_sum's_error_in_the_conductance_percent": 0.5}}, "range_across_methods_as_percent_of_their_mean": 28.0, "resistivity_that_one_such_boundary_across_a_line_every_10_nm_would_add_uOhm_cm": {"r²SCAN": 2.0, "PBEsol": 2.16, "LAK": 1.84, "PBEsol+SOC": 2.43}, "copper_calculated_likewise": {"boundary": "Σ43 (335)[1-10] symmetric tilt boundary", "specific_resistance_fOhm_m2": {"r²SCAN": 0.14, "PBEsol": 0.139, "LAK": 0.145}, "this_boundary's_over_that": {"r²SCAN": 1.4, "PBEsol": 1.6, "LAK": 1.3}}, "the_boundary": {"about": "In r²SCAN, for the clean boundary in the periodic bicrystal. A bond joins atoms within 3.52 Å. An atom is disturbed if its neighbours lie, as a root mean square, over a tenth of the shortest bond from their places in either grain.", "lattice_constants_A": [4.124, 4.124, 4.124], "energy_J_m2": 0.295, "excess_volume_A3_per_A2": 0.25, "repeat's_area_A2": 27.9, "the_boundary's_plane_is": "no mirror or glide plane", "disturbed_atoms_per_nm2": 35.9, "net_bonds_missing_per_nm2": 14.3, "shortest_distances_A": {"bicrystal": {"Au–Au": 2.78}, "bulk": {"Au–Au": 2.92}}}, "its_electrons": {"method": "r²SCAN", "percent_reflected_at_0.15_eV_below_the_Fermi_level_at_it_and_0.15_eV_above": [14, 15, 15], "least_and_most_Bader_charge_e": {"between_the_crystals": {"Au": [-0.02, 0.01]}, "in_the_lower_crystal": {"Au": 0.0}}}, "structure": {"repeat_in_the_plane_A": [[2.9164, 0.0, 0.0], [1.4582, 9.5622, 0.0]], "lower_crystal": {"fills_the_heights_below_A": 0.479, "vectors_A": [[-2.9164, 0.0, 0.0], [-1.4582, -9.5622, 0.0], [-1.4582, -2.4461, 0.629]], "atoms_A": [["Au", 1.458, 7.587, 7.083]]}, "atoms_between_A": [["Au", 2.916, 3.366, 0.804], ["Au", 1.458, 0.925, 1.411], ["Au", 1.458, 8.029, 2.041], ["Au", 2.916, 5.577, 2.688], ["Au", 1.458, 3.149, 3.347], ["Au", 2.916, 0.714, 3.905], ["Au", 2.916, 7.807, 4.539], ["Au", 1.458, 5.361, 5.22], ["Au", 2.916, 2.946, 5.906], ["Au", 1.458, 0.513, 6.375], ["Au", 1.458, 7.599, 7.037], ["Au", 2.916, 5.168, 7.765], ["Au", 1.458, 2.782, 8.508], ["Au", 2.916, 0.342, 8.807], ["Au", 2.916, 7.442, 9.551], ["Au", 1.458, 5.067, 10.311], ["Au", 2.916, 2.703, 11.148], ["Au", 1.458, 0.239, 11.207], ["Au", 1.458, 7.455, 12.153], ["Au", 2.916, 5.088, 12.834], ["Au", 2.916, 0.373, 13.577], ["Au", 1.458, 2.889, 13.843], ["Au", 1.458, 6.413, 14.864], ["Au", 2.916, 8.761, 15.685], ["Au", 2.916, 1.689, 16.113], ["Au", 1.458, 4.089, 16.576], ["Au", 2.916, 6.449, 17.391], ["Au", 1.458, 8.933, 18.135], ["Au", 1.458, 1.838, 18.621], ["Au", 2.916, 4.241, 19.219], ["Au", 1.458, 6.661, 19.915], ["Au", 2.916, 9.124, 20.591], ["Au", 2.916, 2.015, 21.145], ["Au", 1.458, 4.438, 21.772], ["Au", 2.916, 6.876, 22.437], ["Au", 1.458, 9.336, 23.073], ["Au", 1.458, 2.217, 23.676], ["Au", 2.916, 4.65, 24.301], ["Au", 1.458, 7.094, 24.947], ["Au", 2.916, 9.545, 25.575], ["Au", 2.916, 2.426, 26.201], ["Au", 1.458, 4.866, 26.825]], "upper_crystal": {"fills_the_heights_above_A": 27.144, "vectors_A": [[2.9164, 0.0, 0.0], [1.4582, 9.5622, 0.0], [1.4582, 2.4461, 0.629]], "atoms_A": [["Au", 2.916, 1.975, 21.169]]}}, "notes_on_the_results": {"doubts": ["A lower candidate was set aside, since its grains had distorted to their middles or its relaxation hadn't ended."]}, "run_times": ["r²SCAN relaxation between two leads, in our DFT code (64 atoms): 24 s on one H100.", "r²SCAN transmission in our DFT code (90 atoms): 75 s on one H100.", "PBEsol transmission in our DFT code (90 atoms): 71 s on one H100.", "LAK transmission in our DFT code (90 atoms): 117 s on one H100.", "PBEsol+SOC transmission in our DFT code (90 atoms): 281 s on one H100."]}